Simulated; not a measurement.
{"material": "amorphous SiO₂/largely crystalline HfO₂ with an oxide layer of 75% P and 25% Pa", "family": "dipole layers between amorphous silica and largely crystalline hafnia", "design": {"dopant": "P", "codopant": "Pa", "share": 25}, "added_cations_1e14_per_cm2": {"P": 5.44, "Pa": 1.81}, "method": "Learned potentials made this structure. NEP89 quenched the two films, and PET-MAD relaxed them, and then, with every mass set to 25 u, melted the middle of the stack at 5000 K, held it at 3200 K for 4.5 ps, cooled it to 1400 K in 9 ps and then to 100 K, and relaxed it. r²SCAN at 500 eV (PAW, Γ point, dipole correction) then relaxed it for up to 12 steps, towards 0.12 eV/Å. Atoms tagged 0 stayed where the potentials put them, and those tagged 2 moved as one body. The undoped stacks' and crystalline oxides' values were calculated beforehand in the DFT code, with the same PAW files. A threshold shift is the vacuum step of a blank, which is the same stack with a layer of HfO₂, less this stack's. In trials with P alone, no chain of bonds joined the silica to the hafnia in 3 of 16 cells. The shift of such a cell is that of two separate faces with the oxide between them, and not of a bonded gate stack.", "check_against_measurements": "This method missed its check: for six elements, differences between mean shifts were 0.32 V off, where 0.25 was allowed and predicting no change gives 0.44. That supports a large change's direction, and not its size. The other quantities are unchecked. No measured shift was compared for P. No measured shift was compared for Pa.", "limits": "There is no silicon channel, gate metal or fixed charge, and the layer was put at the interface by hand. The potentials have no explicit long-range electrostatics. PET-MAD's energies favour large dipoles more than r²SCAN's do, so it probably exaggerates differences between layers. The slab's free faces can set its gap. The melt's height is fixed by an assumed volume for each oxide, which the added thickness mostly repeats.", "note": "This is one small glass. Its step scatters from glass to glass by 0.6 to 1.2 V, depending on the layer, so only the mean of many is a prediction. A state's shares are as the DFT code divides it among the atoms, and another division would give other shares.", "zero_of_the_shifts": "The blank only adds HfO₂ to HfO₂, which should shift nothing, yet its vacuum step lies 0.26 ± 0.05 V from that of the stack with no layer, for an unknown cause. So the zero of these shifts is unsure by about that much, and those from the blank were mostly more negative than the measured ones.", "threshold_shift_of_all_cells_V": {"mean": -0.594, "standard_error": 0.094, "cells": 126, "mean_from_the_stack_with_no_layer": -0.326}, "r2SCAN": {"vacuum_step_hafnia_less_silica_eV": -1.274, "slab_gap_eV": 2.373, "highest_filled_state_shares": {"O": 0.92, "Si": 0.0, "Hf": 0.08, "P": 0.0, "Pa": 0.0}, "lowest_empty_state_shares": {"O": 0.11, "Si": 0.0, "Hf": 0.0, "P": 0.0, "Pa": 0.88}, "threshold_shift_V": -0.251, "largest_force_left_eV_per_angstrom": 0.073, "dopants": {"P": {"effective_coordination_number": 3.9, "oxygen_bond_angstrom": 1.538, "share_of_its_oxygens_on_Si": 0.09, "share_of_its_oxygens_on_Hf": 0.68}, "Pa": {"effective_coordination_number": 5.19, "oxygen_bond_angstrom": 2.162, "share_of_its_oxygens_on_Si": 0.18, "share_of_its_oxygens_on_Hf": 0.55}}, "Si_O_Si_bridges": 45, "oxygens_on_one_Si": 6, "O_O_bonds": 0}, "structure_from_the_learned_potentials": {"cell_angstrom": [10.5, 10.5, 30.0], "elements": "O Si Si O O O Si O O O O Si O Si Si O Si Si O O O Si Si O O O O O O O O O Si O O O Si Si O O O Si O O O O Si O Si O Si O O O O Si O O Si Si O O Si Si O O Si O Si O O O Hf O O Hf O O Hf O O O Hf Hf Hf O O Hf O O Hf O O Hf O O O Hf O O O O O O Hf Hf O O O O O O O O O O O Hf Hf O O O O O O Hf Hf O O Hf O O Hf Hf Hf O O O O Hf O Hf Hf Hf P P P O P Pa O O O O O O Pa O O O O P O O O O O O O P O O", "tags": "1101111001111010111110111011011110010100000000110000011001111100100100001221221122211221221112221111111221112112122212211121221222112222211112211111111111111111111111111111", "positions_angstrom": [[1.534, 2.521, 9.46], [1.784, 8.133, 9.22], [0.545, 3.571, 8.691], [0.577, 2.514, 11.874], [10.378, 4.46, 9.893], [8.334, 2.495, 11.628], [4.804, 2.348, 11.666], [4.433, 6.752, 5.104], [5.133, 9.379, 5.6], [4.176, 6.675, 12.852], [4.857, 5.494, 9.34], [9.516, 5.589, 10.694], [2.955, 0.947, 16.67], [8.955, 9.348, 6.741], [5.047, 8.008, 12.568], [5.259, 4.156, 5.16], [0.23, 8.046, 11.691], [6.868, 9.212, 11.007], [1.609, 8.666, 12.29], [5.102, 1.708, 10.16], [8.336, 5.018, 11.662], [8.358, 6.497, 7.994], [2.713, 9.577, 11.465], [5.929, 3.529, 11.927], [3.28, 2.958, 11.491], [4.256, 7.725, 7.541], [8.866, 6.51, 9.525], [10.423, 6.464, 11.731], [6.817, 6.023, 7.918], [4.888, 1.338, 12.91], [9.513, 8.795, 12.542], [6.304, 7.785, 11.567], [5.88, 0.604, 9.263], [9.848, 2.943, 7.717], [9.446, 10.3, 7.955], [4.109, 9.283, 12.196], [4.066, 5.213, 5.538], [1.938, 2.174, 11.02], [5.896, 3.523, 7.57], [5.955, 1.586, 5.645], [10.474, 4.151, 5.427], [6.244, 3.152, 6.024], [1.408, 8.662, 7.778], [2.59, 8.597, 5.537], [10.284, 9.016, 5.815], [8.441, 7.936, 7.314], [7.386, 3.762, 11.266], [9.83, 0.756, 10.402], [6.064, 0.06, 6.258], [7.864, 3.404, 5.838], [1.165, 8.214, 6.244], [2.559, 4.74, 5.09], [1.379, 4.453, 7.594], [7.464, 1.015, 9.201], [2.255, 0.612, 11.365], [1.242, 4.994, 6.042], [0.971, 6.608, 6.073], [2.473, 6.651, 9.118], [9.699, 1.67, 11.736], [8.767, 0.062, 9.395], [5.716, 9.673, 9.975], [7.117, 4.023, 9.689], [9.262, 3.897, 6.502], [3.867, 6.323, 8.331], [2.867, 9.073, 9.941], [5.434, 0.229, 7.758], [4.122, 8.143, 5.943], [8.238, 9.194, 10.124], [6.134, 4.733, 8.632], [9.126, 5.378, 7.144], [7.634, 10.082, 6.101], [3.843, 5.244, 7.137], [0.947, 8.513, 16.056], [5.579, 7.668, 23.093], [5.578, 10.392, 22.899], [6.135, 0.206, 14.012], [9.079, 7.668, 23.091], [7.331, 5.182, 24.854], [2.053, 5.025, 20.837], [8.929, 3.158, 19.635], [9.081, 10.391, 22.9], [0.328, 2.741, 24.904], [9.079, 3.889, 24.481], [5.544, 5.122, 20.742], [9.341, 4.75, 20.809], [3.828, 5.182, 24.854], [9.077, 2.417, 23.091], [9.716, 3.778, 17.639], [3.828, 7.99, 24.906], [7.328, 2.74, 24.91], [0.183, 7.302, 19.278], [0.471, 0.972, 21.28], [5.479, 7.264, 16.8], [9.08, 9.138, 24.483], [0.33, 7.99, 24.906], [0.33, 10.433, 24.857], [1.588, 8.792, 19.793], [4.345, 2.475, 19.058], [2.051, 6.313, 19.257], [3.815, 1.201, 21.185], [10.328, 7.85, 17.461], [7.389, 5.724, 21.084], [3.662, 4.0, 20.174], [0.328, 5.183, 24.854], [2.08, 3.888, 24.481], [5.458, 10.407, 20.878], [0.953, 10.224, 17.408], [5.59, 0.894, 19.095], [7.329, 10.431, 24.857], [6.664, 8.824, 20.396], [4.891, 3.132, 17.316], [9.081, 5.142, 22.897], [6.084, 3.344, 19.874], [2.08, 10.391, 22.9], [5.58, 5.142, 22.898], [5.58, 2.417, 23.094], [7.14, 1.094, 21.27], [5.58, 3.889, 24.481], [7.328, 6.553, 23.381], [0.723, 2.233, 17.355], [2.362, 1.254, 18.98], [3.85, 6.387, 21.213], [2.08, 2.417, 23.092], [0.275, 6.335, 21.229], [3.829, 2.741, 24.907], [3.829, 1.302, 23.382], [3.42, 7.809, 19.462], [7.33, 7.99, 24.908], [2.078, 5.142, 22.898], [2.079, 9.138, 24.482], [0.6, 3.784, 20.87], [9.728, 5.461, 18.911], [0.328, 6.552, 23.38], [5.58, 9.139, 24.483], [0.328, 1.302, 23.381], [2.079, 7.669, 23.09], [3.829, 10.432, 24.858], [3.89, 9.126, 20.806], [9.632, 0.744, 13.085], [2.027, 0.062, 20.794], [5.068, 10.418, 15.899], [7.328, 1.303, 23.383], [3.828, 6.553, 23.38], [7.531, 1.757, 19.415], [6.315, 6.744, 17.952], [9.37, 9.849, 13.711], [3.758, 10.016, 16.51], [0.838, 4.817, 16.77], [1.562, 5.777, 15.862], [4.37, 6.584, 14.98], [2.903, 9.186, 15.54], [5.68, 5.085, 14.943], [9.064, 8.253, 20.054], [8.716, 4.243, 16.032], [2.413, 6.876, 16.643], [6.938, 5.408, 17.746], [6.725, 3.494, 16.142], [8.106, 10.258, 18.885], [7.381, 7.879, 18.237], [7.983, 2.354, 17.502], [8.072, 9.812, 14.454], [7.84, 8.873, 19.434], [5.317, 6.649, 19.17], [3.798, 9.286, 17.871], [0.411, 8.284, 10.087], [0.023, 9.586, 14.667], [2.646, 5.107, 14.994], [5.533, 8.413, 14.089], [0.663, 6.716, 15.023], [1.628, 1.051, 17.601], [6.808, 1.902, 14.81], [6.959, 10.257, 12.214]]}, "structure_after_r2SCAN": {"cell_angstrom": [10.5, 10.5, 30.0], "elements": "O Si Si O O O Si O O O O Si O Si Si O Si Si O O O Si Si O O O O O O O O O Si O O O Si Si O O O Si O O O O Si O Si O Si O O O O Si O O Si Si O O Si Si O O Si O Si O O O Hf O O Hf O O Hf O O O Hf Hf Hf O O Hf O O Hf O O Hf O O O Hf O O O O O O Hf Hf O O O O O O O O O O O Hf Hf O O O O O O Hf Hf O O Hf O O Hf Hf Hf O O O O Hf O Hf Hf Hf P P P O P Pa O O O O O O Pa O O O O P O O O O O O O P O O", "tags": "1101111001111010111110111011011110010100000000110000011001111100100100001221221122211221221112221111111221112112122212211121221222112222211112211111111111111111111111111111", "positions_angstrom": [[1.555, 2.535, 9.467], [1.807, 8.137, 9.213], [0.545, 3.571, 8.691], [0.615, 2.504, 11.883], [10.372, 4.443, 9.895], [8.372, 2.487, 11.653], [4.84, 2.325, 11.672], [4.433, 6.752, 5.104], [5.133, 9.379, 5.6], [4.328, 6.65, 12.913], [4.858, 5.493, 9.34], [9.527, 5.585, 10.685], [3.335, 0.926, 16.697], [8.955, 9.348, 6.741], [5.125, 8.013, 12.561], [5.259, 4.156, 5.16], [0.296, 8.015, 11.689], [6.928, 9.2, 10.982], [1.679, 8.631, 12.28], [5.11, 1.688, 10.163], [8.352, 5.011, 11.66], [8.358, 6.497, 7.994], [2.762, 9.565, 11.451], [5.958, 3.517, 11.904], [3.314, 2.929, 11.517], [4.256, 7.725, 7.541], [8.88, 6.511, 9.522], [10.466, 6.439, 11.713], [6.817, 6.023, 7.918], [4.983, 1.316, 12.918], [9.603, 8.759, 12.568], [6.362, 7.778, 11.542], [5.896, 0.598, 9.26], [9.848, 2.943, 7.717], [9.446, 10.3, 7.955], [4.158, 9.255, 12.182], [4.066, 5.213, 5.538], [1.969, 2.166, 11.023], [5.896, 3.523, 7.57], [5.955, 1.586, 5.645], [10.474, 4.151, 5.427], [6.244, 3.152, 6.024], [1.408, 8.662, 7.778], [2.59, 8.597, 5.537], [10.284, 9.016, 5.815], [8.441, 7.936, 7.314], [7.418, 3.746, 11.25], [9.852, 0.763, 10.399], [6.064, 0.06, 6.258], [7.864, 3.404, 5.838], [1.165, 8.214, 6.244], [2.559, 4.74, 5.09], [1.379, 4.453, 7.594], [7.478, 1.016, 9.209], [2.285, 0.596, 11.357], [1.242, 4.994, 6.042], [0.971, 6.608, 6.073], [2.476, 6.648, 9.116], [9.74, 1.658, 11.745], [8.788, 0.07, 9.395], [5.759, 9.666, 9.974], [7.137, 4.018, 9.677], [9.262, 3.897, 6.502], [3.867, 6.323, 8.331], [2.904, 9.07, 9.925], [5.434, 0.229, 7.758], [4.122, 8.143, 5.943], [8.288, 9.182, 10.097], [6.134, 4.733, 8.632], [9.126, 5.378, 7.144], [7.634, 10.082, 6.101], [3.843, 5.244, 7.137], [1.258, 8.522, 16.022], [6.088, 7.56, 23.107], [6.086, 10.283, 22.913], [6.305, 0.225, 13.995], [9.587, 7.56, 23.105], [7.839, 5.074, 24.868], [2.553, 4.959, 20.846], [9.409, 3.074, 19.633], [9.59, 10.283, 22.914], [0.836, 2.633, 24.918], [9.587, 3.781, 24.495], [6.043, 5.044, 20.753], [9.845, 4.643, 20.823], [4.336, 5.074, 24.868], [9.585, 2.309, 23.105], [10.116, 3.75, 17.631], [4.336, 7.882, 24.92], [7.837, 2.632, 24.923], [0.662, 7.232, 19.303], [0.96, 0.879, 21.301], [5.878, 7.179, 16.778], [9.588, 9.03, 24.497], [0.838, 7.882, 24.92], [0.838, 10.325, 24.87], [2.057, 8.714, 19.816], [4.835, 2.403, 19.092], [2.537, 6.244, 19.24], [4.316, 1.13, 21.189], [10.787, 7.806, 17.488], [7.884, 5.63, 21.095], [4.153, 3.939, 20.182], [0.836, 5.075, 24.868], [2.588, 3.78, 24.495], [5.948, 10.334, 20.892], [1.32, 10.222, 17.414], [6.07, 0.816, 19.106], [7.837, 10.323, 24.87], [7.104, 8.749, 20.326], [5.379, 3.071, 17.354], [9.589, 5.034, 22.911], [6.568, 3.258, 19.903], [2.588, 10.283, 22.913], [6.088, 5.034, 22.912], [6.088, 2.309, 23.108], [7.652, 0.999, 21.259], [6.088, 3.781, 24.495], [7.837, 6.445, 23.394], [1.146, 2.235, 17.407], [2.784, 1.2, 19.003], [4.34, 6.316, 21.222], [2.588, 2.308, 23.105], [0.768, 6.253, 21.234], [4.337, 2.633, 24.921], [4.337, 1.194, 23.396], [3.891, 7.742, 19.489], [7.838, 7.882, 24.922], [2.586, 5.034, 22.912], [2.588, 9.03, 24.496], [1.11, 3.71, 20.874], [10.198, 5.391, 18.93], [0.836, 6.444, 23.394], [6.088, 9.03, 24.497], [0.836, 1.194, 23.395], [2.587, 7.56, 23.104], [4.337, 10.324, 24.871], [4.374, 9.062, 20.814], [9.741, 0.703, 13.083], [2.511, -0.012, 20.81], [5.403, 10.379, 15.909], [7.836, 1.194, 23.396], [4.337, 6.445, 23.394], [8.014, 1.668, 19.406], [6.746, 6.677, 17.92], [9.504, 9.814, 13.734], [4.098, 9.983, 16.528], [1.185, 4.817, 16.715], [1.885, 5.764, 15.782], [4.685, 6.532, 14.99], [3.208, 9.197, 15.55], [5.998, 5.043, 15.007], [9.497, 8.156, 20.014], [9.086, 4.224, 16.029], [2.778, 6.853, 16.536], [7.372, 5.339, 17.716], [7.135, 3.451, 16.105], [8.574, 10.172, 18.827], [7.822, 7.811, 18.168], [8.382, 2.349, 17.491], [8.205, 9.774, 14.471], [8.289, 8.791, 19.374], [5.784, 6.583, 19.159], [4.173, 9.231, 17.866], [0.446, 8.292, 10.094], [0.168, 9.548, 14.687], [2.955, 5.076, 14.92], [5.667, 8.415, 14.056], [0.97, 6.713, 14.976], [2.025, 1.031, 17.64], [7.075, 1.89, 14.738], [7.066, 10.237, 12.19]]}, "run_times": ["melt and quench of 2 cells with the learned potential PET-MAD, 64 runs (172 atoms): 2,131 to 17,304 s each on 4 vCPUs (AMD EPYC, Intel Xeon).", "r²SCAN relaxation, 128 runs (172 atoms): 285 to 2,963 s each on 16 vCPUs (AMD EPYC, Intel Xeon).", "HSE06 single point, 4 runs (172 atoms): 396 to 627 s each on 16 vCPUs (AMD EPYC)."]}